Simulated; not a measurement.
{"formula": "UNi4Sn", "space_group": "F-43m", "property": "Mössbauer parameters", "of": {"nucleus": "119Sn"}, "method": {"name": "r²SCAN", "program": "dft", "known_error": "In our tests its isomer shifts missed 27 measured ones by 0.12 mm/s on average, and its splittings were typically a quarter off, and too large for tin(II)."}, "notes": ["The parameters are for atoms at rest. Velocities are for the γ ray of 23.87 keV. The splitting has the sign of eQVzz, for the excited level's tabulated quadrupole moment Q of −132 mb (Stone, IAEA, INDC(NDS)-0833, 2021).", "The hyperfine field rests on the calculated magnetic order, leaves out its orbital and dipolar parts, and isn't given as a value. At Sb in Pd₂MnSb it was 15% too large (Phys. Rev. C 13, OSTI 7362589).", "The isomer shift is against CaSnO₃ or SnO₂, from the density at the nucleus by a straight line that is fitted to the measured shifts of 27 sites. How well it ranks similar crystals hasn't been tested.", "Spin–orbit coupling is left out, which can move the gradients at and beside U and Sn. In our tests it moved some heavy elements' by next to nothing, and Bi's in Bi₂Se₃ by over half.", "The gradients are those of the magnetic state, whose order, uneven filling of the orbitals or slight distortion can give a site a gradient or an asymmetry that the structure's symmetry forbids.", "The remaining notes are on the crystal's structure and ground state.", "A partly filled 5f shell has several states in r²SCAN, and a calculation can end in one that is up to 0.1 eV per atom above the lowest, with another gap and another ranking of the magnetic orders. In our tests, r²SCAN's volumes for metals with moments on uranium ran from 4% too small to 7% too large.", "DFT can miss strong correlation in the 5f bands of uranium, so the real states at the Fermi level may be quite different.", "r²SCAN can give a metal moments that are too large, or that the real one lacks, and can choose the wrong order."], "caution": "The crystal's structure or ground state is in some doubt; see the notes after the results.", "structure": {"cell": {"a": 7.012}, "sites": [["U", "4a", 0, 0, 0], ["Ni", "16e", 0.6241, 0.6241, 0.6241], ["Sn", "4c", 0.25, 0.25, 0.25]], "relaxed_in": "r²SCAN", "starting_structure": "a calculated one from the Materials Project"}, "values": {"sites": {"Sn": {"isomer_shift_mm_per_s": 1.72, "quadrupole_splitting_mm_per_s": -0.11, "Vzz_1e21_V_per_m2": 1.28, "asymmetry": 0, "Vzz_axis": "along ⟨100⟩", "contact_hyperfine_field_T": null}}}, "ground_state": {"method": "r²SCAN", "program": "dft", "energy_above_hull_meV_per_atom": 31, "magnetic_order": "antiferromagnetic", "kind_of_order_is_decided_in_this_method": false}, "notes_on_the_results": {"notes": ["At Sn the calculation gives a contact hyperfine field of zero.", "By Löwdin's projections, Sn's valence shell holds 1.28 s and 2.84 p electrons, of which the p orbital along the axis of Vzz holds 0.94 electrons, and the two across it 0.95 each on average. These counts move charge from anions to cations, so they compare only between sites with like neighbours, and to about 0.03 electron. In our tests an imbalance of under 0.2 electron followed the gradient poorly. In a few test crystals an s electron was worth about +3.6 mm/s of shift, and a p electron −0.4.", "The structure's symmetry would allow no gradient at Sn, but the magnetic order, or a distortion too slight to be shown, breaks that symmetry.", "The remaining notes are on the crystal's structure and ground state.", "The ground state's moments on uranium are the spins alone, without the orbital moments that spin–orbit coupling brings. The real moments on uranium, and their order, may be quite different, and in many such metals they vanish.", "The magnetic order is undecided, since the lowest states are too close to rank with confidence.", "In its magnetic order, a distortion strains the crystal by up to 0.4%, which is averaged out in the structure that is given."]}, "run_times": {"this_property": ["r²SCAN single point with electric field gradients, 2 runs (12 atoms, spin-polarised): 31 s (490 k-points) and 57 s (1,134 k-points) on 16 vCPUs (AMD EPYC).", "r²SCAN single point (12 atoms, 512 k-points, spin-polarised): 31 s on 16 vCPUs (AMD EPYC).", "Together these used 32 vCPU-minutes."]}}